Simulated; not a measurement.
{"formula": "Sr3P4", "space_group": "Fdd2", "property": "spin–orbit splittings at the band edges", "method": {"name": "r²SCAN with spin–orbit coupling", "program": "dft", "known_error": "In our tests on 11 semiconductors with no atom heavier than tellurium, r²SCAN's split-off energies were typically 5% under the measured ones (in Carrier and Wei, arXiv:cond-mat/0403409), while its gaps are usually too narrow, and its spin splittings have had only one test against measurement (Sakano et al., arXiv:1205.3005)."}, "notes": ["The bands, and so the gap, were made self-consistent with spin–orbit coupling, with no atom moved.", "Coordinates of k are in the reciprocal axes of the conventional cell."], "caution": "The crystal's structure or ground state is in some doubt; see the notes after the results.", "values": {"r²SCAN_gap_without_the_coupling_eV": 1.09, "r²SCAN_gap_with_the_coupling_eV": 1.09, "valence_top_at": "near k = (0.01, 0.01, 0.47)", "conduction_bottom_at": "Γ", "valence_spin_splitting_meV": 0, "conduction_spin_splitting_meV": 0, "conduction_spin_splitting_coefficient_α_eV_Å": "under 0.05"}, "structure": {"cell": {"a": 14.26, "b": 17.33, "c": 5.832}, "sites": [["Sr", "8a", 0, 0, 0], ["Sr", "16b", 0.0021, 0.1684, 0.5048], ["P", "16b", 0.0808, 0.4988, 1.0019], ["P", "16b", 0.0915, 0.1726, 0.9947]], "relaxed_in": "r²SCAN+rVV10", "starting_structure": "a measured one from the Crystallography Open Database"}, "ground_state": {"method": "r²SCAN+rVV10", "program": "dft", "energy_above_hull_meV_per_atom": 0, "magnetic_order": "none"}, "notes_on_the_results": {"notes": ["Without the coupling, neither edge is a threefold level that lies clear of the other bands, so no split-off energy is given.", "Spins at the valence edge: the band's two branches lie within 1 meV of each other. The edge is a valley away from the k-points at which time reversal makes them meet, so it has no Rashba coefficient. Of such points the band comes nearest to the edge at the zone-boundary point k = (0.5, 0.5, 0.5), 63 meV lower, near which its branches part by 2αk, with α of 0.09 eV Å roughly along [1 −2 1] and next to nothing across it.", "Spins at the conduction edge: the band's two branches lie within 1 meV of each other. Near Γ they have no splitting that is linear in k, or one with a coefficient under 0.05 eV Å.", "The remaining notes are on the crystal's structure and ground state.", "At its size, the gap in r²SCAN+rVV10 is typically 20 to 40% too narrow, by our tests, and can be under half the real one."]}, "run_times": {"this_property": ["r²SCAN single point, 2 runs (14 atoms): 6 s (24 k-points) and 23 s (160 k-points) on 4 vCPUs (AMD EPYC).", "r²SCAN single point with band energies (14 atoms, 24 k-points, bands at 45 k-points): 9 s on 16 vCPUs (AMD EPYC).", "r²SCAN single point with band energies, 2 runs (14 atoms, 24 k-points): 18 s (bands at 15 k-points) and 19 s (bands at 26 k-points) on 4 vCPUs (AMD EPYC).", "r²SCAN+SOC single point with band energies (14 atoms, 24 k-points, with a search for the band edges): 3.0 min on 16 vCPUs (AMD EPYC).", "Together these used 56 vCPU-minutes."]}}